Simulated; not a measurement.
{"formula": "YCu2F6", "space_group": "C2/m", "property": "magnetic ordering temperature, exchange couplings and magnons", "method": {"name": "r²SCAN linear response, with a classical Monte Carlo", "program": "The DFT code and UppASD 6.0.2", "known_error": "Our tests had too few crystals with such spins to give its error, but a weak ferromagnet's temperature can be over ten times too high."}, "notes": ["These values belong to the calculated collinear order, which may well not be the real one, and another order would have others.", "The spins are turned slightly, with all the electrons free to relax, and the energy is mapped on E = −Σ J e·e over pairs of unit vectors, so a positive J favours parallel spins.", "The response is on a k-mesh of 756 points, with 102 empty bands and a smearing of 0.1 eV.", "The response leaves out the U with which the crystal was relaxed.", "The Curie–Weiss temperature is much rougher than an ordering temperature, and can have the wrong sign where couplings compete.", "The remaining notes are on the crystal's structure and ground state.", "r²SCAN+U can choose the wrong magnetic order, or give one to a crystal that really has none."], "caution": "Some of these results are doubtful; see the notes after them.", "structure": {"cell": {"a": 10.842, "b": 3.926, "c": 7.121, "beta": 126.38}, "sites": [["Y", "2a", 0, 0, 0], ["Cu", "4i", 0.1795, 0, 0.6287], ["F", "4i", -0.0066, 0, 0.3025], ["F", "4i", 0.2542, 0, 0.3378], ["F", "4i", 0.3711, 0, 0.9536]], "relaxed_in": "r²SCAN+U (U = 3 eV on Cu)", "starting_structure": "a calculated one from the Alexandria database"}, "values": {"curie_temperature_K": null}, "ground_state": {"method": "r²SCAN+U", "program": "dft", "energy_above_hull_meV_per_atom": 127, "magnetic_order": "ferromagnetic", "kind_of_order_is_decided_in_this_method": false}, "notes_on_the_results": {"notes": ["This response gave KCuF₃ over four times its measured temperature, so for a fluoride with spins on Cu none of the figures below is given as a value.", "An oxide or a halide without a gap is often a false metal, whose couplings can be far from the real crystal's.", "In this calculation it is a metal. Its spins are Cu 0.50 μB, with what they induce around them.", "The chief couplings in meV, each with the first atom's number of such neighbours: Cu–Cu +0.42 (1 at 3.17 Å), +0.25 (2 at 3.59 Å), +13.3 (2 at 3.93 Å), +0.02 (4 at 6.18 Å), −0.6 (2 at 7.85 Å).", "All of one atom's couplings add up to: Cu +26.5 meV. The model fades them out between 7 and 14 Å, and each sum is of the faded ones, though the chief couplings are given whole.", "In the model this order is stable against every small turn, so no spiral, canting or other order lies lower.", "In a classical Monte Carlo (UppASD) it orders at 22 K, against 103 K in mean field. Moments this small change their size as they turn, which the model leaves out, so the temperatures may be wrong by a factor of two or more. The Curie–Weiss temperature is +103 K.", "Magnons, by UppASD's linear spin-wave theory without anisotropy: their band is 220 meV wide, and the stiffness D of ħω = Dq² is 61 meV Å², the geometric mean of three principal values that run from 15 to 670. That is an exchange stiffness A of 0.20 pJ/m. The higher magnons would be broadened by the electrons' spin flips. The model holds these small moments at a fixed size, so its magnons may be far off.", "The remaining notes are on the crystal's structure and ground state.", "The lowest calculated mixture of competing phases rests on the fitted energy of Cu, with which that metal's compounds are usually off by 0.1 eV for each of its atoms, and seldom by over 0.3. Alloys and other metal-rich compounds of Cu are left out in r²SCAN+U, and one of them might lower the mixture.", "The magnetic order is undecided, since the lowest states are too close to rank with confidence.", "The crystal comes out as a metal with its U, which suits insulators: a U favours moments, and an order of charges or orbitals that would open a gap can be missed."]}, "run_times": {"this_property": ["r²SCAN single point (9 atoms, 120 k-points, spin-polarised, light settings): 15 s on 4 vCPUs (AMD EPYC).", "r²SCAN single point with exchange couplings (9 atoms, 756 k-points, spin-polarised): 16 min on 16 vCPUs (AMD EPYC).", "UppASD, classical Heisenberg Monte Carlo temperature scan with the model's ground state and spin waves (2 spins and 179 couplings per cell, supercells of some thousands of spins): 27 s on 16 vCPUs (AMD EPYC).", "Together these used 4.5 vCPU-hours."]}}